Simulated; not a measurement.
{"formula": "ErAgP2Se6", "space_group": "P-31c", "property": "electronic permittivity and Born charges", "method": {"name": "HSE06 perturbation theory, with the ions held, on the structure from r²SCAN+rVV10", "program": "our DFT code", "known_error": "In our tests of HSE06 on 19 crystals without moments, the electronic permittivity was typically 2% from the measured one, and at worst 35% too low, but no tested crystal had 4f in the core."}, "notes": ["The indices and the reflectance, at normal incidence, hold well below the gap and above the vibrations, and the polarisability is by Clausius and Mossotti's relation. A single permittivity is a mean over directions, and the single index and the reflectance follow from the mean electronic permittivity. The principal indices are listed lowest first, and the birefringence is their spread.", "Tensors have x along a and y in the plane of a and b, and a Born tensor is that of the atom at its site's listed position, with a row for each direction of the field.", "The structure's stability wasn't tested in HSE06.", "The remaining notes are on the crystal's structure and ground state.", "Er is calculated as trivalent, with its 4f electrons held in the core, so their moment and levels are left out. Its PAW file is pslibrary's, regenerated with an added f projector that was set by agreement with VASP.", "r²SCAN+rVV10 puts Cu's and Ag's filled d levels too high, so such a compound's gap is typically 0.6 to 1.1 eV too narrow, and can close."], "values": {"electronic_permittivity": 6.42, "refractive_index": 2.53, "principal_refractive_indices": [2.256, 2.662, 2.662], "birefringence": 0.406, "reflectance_below_the_gap": 0.188, "electronic_polarisability_Å3_per_formula_unit": 38.7, "electronic_permittivity_tensor": [[7.09, 0, 0], [0, 7.09, 0], [0, 0, 5.09]], "born_charges_e": [{"site": "Ag", "mean": 1.36, "tensor": [[1.58, 0, 0], [0, 1.58, 0], [0, 0, 0.93]]}, {"site": "Er", "mean": 3.2, "tensor": [[3.84, 0, 0], [0, 3.84, 0], [0, 0, 1.93]]}, {"site": "P", "mean": 1.84, "tensor": [[2.53, -0.27, 0], [0.27, 2.53, 0], [0, 0, 0.46]]}, {"site": "Se", "mean": -1.38, "tensor": [[-1.29, -0.11, -0.02], [-0.07, -2.21, 0.28], [-0.04, 0.05, -0.63]]}]}, "structure": {"cell": {"a": 6.567, "c": 13.478}, "sites": [["Ag", "2c", "1/3", "2/3", 0.25], ["Er", "2a", 0, 0, 0.25], ["P", "4f", "1/3", "2/3", 0.6663], ["Se", "12i", 0.0199, 0.3438, 0.6175]], "relaxed_in": "r²SCAN+rVV10", "starting_structure": "a calculated one from the Materials Project"}, "ground_state": {"method": "r²SCAN+rVV10", "program": "our DFT code", "energy_above_hull_meV_per_atom": 0, "magnetic_order_without_4f_moments": "none"}, "notes_on_the_results": {"notes": ["The field's first k-mesh was too coarse, so HSE06's response is from a finer one."]}, "run_times": {"this_property": ["Our DFT code, HSE06 single point (20 atoms, 12 k-points): 98 s on 16 vCPUs (Intel Xeon).", "Our DFT code, HSE06 DFPT permittivity and Born charges with their ground state, 2 runs (20 atoms): 8.7 min (12 k-points) and 5.3 h (48 k-points) on 32 vCPUs (Intel Xeon).", "Our DFT code, r²SCAN DFPT permittivity and Born charges with their ground state, 2 runs (20 atoms): 71 s (12 k-points) and 11 min (32 k-points, 256-point k-mesh for the field's response in a reduced basis) on 16 vCPUs (Intel Xeon).", "Together these used 177 vCPU-hours."]}}